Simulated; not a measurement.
{"series": "Sharp joins with Mo-terminated Mo3Al(001)", "what_changes": "the other conductor, and with it the match of the lattices", "about": "These values are gathered from the members' own records, and the series may have further members that aren't given here. A pair of members is compared in the methods that have both. The methods disagree on it if two put it in opposite orders, each by more than any stated margin, and it's otherwise too close to tell if one is within that margin. Signs are counted likewise. A percentage is null where the mean size is within the margin. Agreement between methods doesn't show that they're right.", "quantities": [{"quantity": "the specific resistance at 300 K, in fΩ m²", "methods_and_checks": [{"for": ["Cu(111)", "Ir(111)", "Mo(110)", "Rh(111)", "Ru(0001)", "W(110)"], "about": "Landauer transmission at zero bias between perfect leads, by plane-wave DFT, with every method on one structure. The value is 1/G − (1/G₁ + 1/G₂)/2, where G₁ and G₂ are the ballistic conductances of the two leads alone. This method missed its lab check. On sharp joins of 27 pairs of elemental metals, the main method differed from the resistances measured in cold, mostly sputtered multilayers by a factor of 1.8 on average, with 16 too high, and several off by over threefold. A magnet counted by a quarter of the sum of its two spins' resistances. Without the 4 pairs that mix most in those samples the mean factor was 1.6. Where two pairs' measurements differ by over 75%, it ordered them rightly 83% of the time. Through a layer of h-BN it was many orders of magnitude under the one measurement, whose transferred sheet may not have been in clean contact. We found no usable measurement for a conducting liner, a residue or a compound's join."}, {"for": ["Co(0001)"], "about": "Landauer transmission at zero bias between perfect leads, by plane-wave DFT, with every method on one structure. The value is 1/G − (1/G₁ + 1/G₂)/2, where G₁ and G₂ are the ballistic conductances of the two leads alone. In a magnet each spin's resistance is found alone, and the two are combined in parallel. This method missed its lab check. On sharp joins of 27 pairs of elemental metals, the main method differed from the resistances measured in cold, mostly sputtered multilayers by a factor of 1.8 on average, with 16 too high, and several off by over threefold. A magnet counted by a quarter of the sum of its two spins' resistances. Without the 4 pairs that mix most in those samples the mean factor was 1.6. Where two pairs' measurements differ by over 75%, it ordered them rightly 83% of the time. Through a layer of h-BN it was many orders of magnitude under the one measurement, whose transferred sheet may not have been in clean contact. We found no usable measurement for a conducting liner, a residue or a compound's join."}], "members": [{"member": "Cu(111)", "note": "18:4 cells of Cu:Mo3Al, with their closest rows 0° apart and strains of up to 2.2%.", "r²SCAN": 2.19, "PBEsol": 2.26, "LAK": 2.11}, {"member": "Co(0001)"}, {"member": "Ir(111)", "note": "15:4 cells of Ir:Mo3Al, with their closest rows 14° apart and strains of up to 1.5%. The first layers of the lower Ir and the upper Mo3Al interlock, with mean heights under 0.5 Å apart, so that interface has one mixed layer. Other forms, in r²SCAN: 1.83 (0.02 J/m² higher).", "r²SCAN": 1.89, "PBEsol": 1.88, "LAK": 1.89, "PBEsol+SOC": 1.89}, {"member": "Mo(110)", "note": "14:4 cells of Mo:Mo3Al, with their closest rows 0° apart and strains of up to 2.3%. The first layers of the lower Mo and the upper Mo3Al interlock, with mean heights under 0.5 Å apart, so that interface has one mixed layer. In r²SCAN, PBEsol and LAK: a crystal's potential in the slab strays from its bulk's by over 0.15 eV somewhere, so the slab may be too short. Other forms, in r²SCAN: 2.24 (0.02 J/m² higher).", "r²SCAN": 1.98, "PBEsol": 1.97, "LAK": 1.99}, {"member": "Rh(111)", "note": "15:4 cells of Rh:Mo3Al, with their closest rows 14° apart and strains of up to 2.1%. The first layers of the lower Rh and the upper Mo3Al interlock, with mean heights under 0.5 Å apart, so that interface has one mixed layer. Other forms, in r²SCAN: 1.81 (0.01 J/m² higher).", "r²SCAN": 1.79, "PBEsol": 1.79, "LAK": 1.78}, {"member": "Ru(0001)", "note": "15:4 cells of Ru:Mo3Al, with their closest rows 14° apart and strains of up to 1.7%. The first layers of the lower Ru and the upper Mo3Al interlock, with mean heights under 0.5 Å apart, so that interface has one mixed layer.", "r²SCAN": 1.74, "PBEsol": 1.76, "LAK": 1.72}, {"member": "W(110)", "note": "14:4 cells of W:Mo3Al, with their closest rows 0° apart and strains of up to 2.6%. The first layers of the lower W and the upper Mo3Al interlock, with mean heights under 0.5 Å apart, so that interface has one mixed layer. In r²SCAN, PBEsol, LAK and PBEsol+SOC: a crystal's potential in the slab strays from its bulk's by over 0.15 eV somewhere, so the slab may be too short. Other forms, in r²SCAN: 2.41 (0.01 J/m² higher).", "r²SCAN": 2.42, "PBEsol": 2.32, "LAK": 2.56, "PBEsol+SOC": 2.47}]}, {"quantity": "the work of adhesion (the least, where several interfaces were parted), in J/m²", "methods_and_checks": ["Plane-wave DFT, at 0 K, with the other methods as single points. Works of adhesion missed our lab check, on 12 similar pairs, nearly all with Cu. Clean cells at 0 K differed from the measurements, most of which were made hot, by 99% of their size on average (10 too high)."], "members": [{"member": "Cu(111)", "note": "18:4 cells of Cu:Mo3Al, with their closest rows 0° apart and strains of up to 2.2%.", "r²SCAN": 3.64, "PBEsol": 3.88, "RPBE": 2.92}, {"member": "Co(0001)"}, {"member": "Ir(111)", "note": "15:4 cells of Ir:Mo3Al, with their closest rows 14° apart and strains of up to 1.5%. The first layers of the lower Ir and the upper Mo3Al interlock, with mean heights under 0.5 Å apart, so that interface has one mixed layer.", "r²SCAN": 5.25, "PBEsol": 5.49, "RPBE": 4.49}, {"member": "Mo(110)", "note": "14:4 cells of Mo:Mo3Al, with their closest rows 0° apart and strains of up to 2.3%. The first layers of the lower Mo and the upper Mo3Al interlock, with mean heights under 0.5 Å apart, so that interface has one mixed layer.", "r²SCAN": 4.58, "PBEsol": 4.86, "RPBE": 3.98}, {"member": "Rh(111)", "note": "15:4 cells of Rh:Mo3Al, with their closest rows 14° apart and strains of up to 2.1%. The first layers of the lower Rh and the upper Mo3Al interlock, with mean heights under 0.5 Å apart, so that interface has one mixed layer.", "r²SCAN": 4.88, "PBEsol": 5.21, "RPBE": 4.16}, {"member": "Ru(0001)", "note": "15:4 cells of Ru:Mo3Al, with their closest rows 14° apart and strains of up to 1.7%. The first layers of the lower Ru and the upper Mo3Al interlock, with mean heights under 0.5 Å apart, so that interface has one mixed layer.", "r²SCAN": 4.82, "PBEsol": 5.12, "RPBE": 4.12}, {"member": "W(110)", "note": "14:4 cells of W:Mo3Al, with their closest rows 0° apart and strains of up to 2.6%. The first layers of the lower W and the upper Mo3Al interlock, with mean heights under 0.5 Å apart, so that interface has one mixed layer.", "r²SCAN": 4.9, "PBEsol": 5.12, "RPBE": 4.26}]}]}